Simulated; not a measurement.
{"formula": "AgPdCl3", "space_group": "C2/m", "property": "relaxed structure and formation energy", "method": {"name": "r²SCAN+rVV10", "program": "dft"}, "notes": ["The hull is built from a list of measured and predicted phases of these elements, in the same method. Most of those were relaxed by a learned potential and then loosely by DFT, which in a few left the potential's cell as it was.", "In our tests the cohesive energies of 22 transition metals missed by 0.4 eV per atom on average, and a compound carries its elements' errors in proportion.", "A label such as Cl1 counts that element's sites, in the structure's order.", "The formation energy is relative to fcc Ag, fcc Pd (ferromagnetic in r²SCAN+rVV10, unlike the real metal; the moments lower that metal by about 10 meV per Pd atom) and Cl₂ molecules.", "Our list of phases has no other structure of this formula, so none was compared.", "r²SCAN+rVV10 puts Cu's and Ag's filled d levels too high, so such a compound's gap is typically 1 to 2 eV too narrow, and can close."], "structure": {"cell": {"a": 11.234, "b": 10.242, "c": 3.858, "beta": 96.42}, "sites": [["Ag", "4i", 0.1145, 0, 0.7202], ["Pd", "4g", 0, 0.3336, 0], ["Cl", "4i", 0.373, 0, 0.7701], ["Cl", "8j", 0.133, 0.1769, 0.2263]], "relaxed_in": "r²SCAN+rVV10", "before_relaxation": {"source": "a calculated one from the Alexandria database", "space_group": "P-1", "cell": {"a": 4.16, "b": 8.161, "c": 8.19, "alpha": 103.96, "beta": 95.07, "gamma": 95.02}, "sites": [["Ag", "2i", 0.0089, 0.1203, 0.3823], ["Pd", "2i", 0.167, 0.6657, 0.1666], ["Cl", "2i", 0.0063, 0.6238, 0.877], ["Cl", "2i", 0.3291, 0.689, 0.45], ["Cl", "2i", 0.3418, 0.949, 0.1918]]}}, "values": {"formation_energy_eV_per_atom": -0.662, "energy_above_hull_meV_per_atom": 34, "cohesive_energy_eV_per_atom": 2.97, "band_gap_eV": 0.8, "gap_is_direct": false, "least_direct_gap_eV": 0.85, "density_g_per_cm3": 4.83, "volume_Å3_per_atom": 22.06, "magnetic_order": "none", "dimensions_of_bonding": 3, "is_polar": false, "nearest_neighbours_Å": {"Pd–Cl": 2.3, "Ag–Cl": 2.65}, "neighbours": {"Ag": "7 Cl (4 at 2.65, 1 at 2.89 and 2 at 3.34 Å) and 1 Ag at 2.92 Å", "Pd": "4 Cl (2 at 2.30 and 2 at 2.33 Å) [PdCl₄ square]", "Cl1": "2 Pd at 2.33 Å (94° apart) and 1 Ag at 2.89 Å", "Cl2": "1 Pd at 2.30 Å and 3 Ag (2 at 2.65 and 1 at 3.34 Å)"}, "shortest_distances_of_other_pairs_Å": {"Pd–Pd": 3.41, "Ag–Pd": 3.85}, "lowest_mixture_of_other_formulas": [{"formula": "PdCl2", "space_group": "P2_1/c", "share_of_atoms": 0.6, "formation_energy_eV_per_atom": -0.712, "structure_is_from": "the Materials Project"}, {"formula": "AgCl", "space_group": "Fm-3m", "share_of_atoms": 0.4, "formation_energy_eV_per_atom": -0.673, "structure_is_from": "the Materials Project"}], "energy_above_that_mixture_meV_per_atom": 34}, "notes_on_the_results": {"notes": ["DFT reaches this structure both by itself and after a learned potential has taken the relaxation's first steps. No distortion of lower symmetry was looked for, except any that an order of spins or orbitals brings, so the crystal may be unstable against one.", "The crystal's relaxation began in space group P-1 with 10 atoms in the primitive cell, and ended within 0.03 Å of the higher symmetry of space group C2/m.", "Through its 7 Cl, Ag shares faces with 2 Ag, edges with 2 Ag and 2 Pd, and corners with 4 Pd. Through its 4 Cl, Pd shares edges with 2 Ag and 1 Pd, and corners with 4 Ag.", "The crystal's strongest bonds, judged by their lengths, formed chains before its relaxation, and now form a three-dimensional network. A bond that joins them, Ag–Cl, has shortened from 3.10 to 2.65 Å.", "No lower state came from starting with parallel or opposed spins.", "The band gap is indirect, from a point near k = (0.04, 0.41, 0) to Γ. At their nearest, the two edges' k-points lie 0.25 Å⁻¹ apart. The least direct gap lies at Γ. Here k is in the reciprocal axes of the conventional cell."], "on_the_method": {"known_error": "On compounds with a large volume per atom in our tests, it missed measured formation enthalpies by 0.06 eV per atom and volumes by 1.7% on average. Its competing phases and elements may have used any of our builds. Put on one zero, their energies agreed within 0.13 meV per atom in nine of ten, but about one magnetic run in fifty ended in another state."}}, "run_times": {"relaxation_and_ground_state": ["The learned potential PET-MAD, first guess at the structure, which DFT may not use (10 atoms): 13 s on 4 vCPUs (AMD EPYC).", "r²SCAN+rVV10 single point, 4 runs (10 atoms): from 9 s (48 k-points, spin-polarised) to 15 s (192 k-points) on 16 vCPUs (Intel Xeon), summing to 47 s.", "r²SCAN+rVV10 single point, 2 runs (10 atoms): 14 s (63 k-points, light settings) and 20 s (36 k-points, spin-polarised) on 4 vCPUs (Intel Xeon).", "r²SCAN+rVV10 relaxation, 5 runs (10 atoms): from 9 s (48 k-points, 2 steps) to 20 s (24 k-points, 12 steps) on 16 vCPUs (Intel Xeon), summing to 69 s.", "r²SCAN+rVV10 single point with band energies, 2 runs (10 atoms, 96 k-points): 15 s (bands at 45 k-points) and 17 s (bands at 287 k-points) on 16 vCPUs (Intel Xeon).", "Together these used 43 vCPU-minutes."]}}